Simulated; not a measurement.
{"formula": "BSb", "space_group": "F-43m", "property": "the gap in a hybrid whose share of exact exchange follows the crystal's screening", "method": {"name": "a dielectric-dependent hybrid, starting from the crystal as relaxed in r²SCAN", "program": "dft", "run_in": "DD-r²SCANH with spin–orbit coupling", "in_general": "DD-r²SCANH is r²SCAN with a share 1/ε∞ of exact exchange at every range. Elements beyond Ni bring spin–orbit coupling, except beside some lanthanides. Zero-point motion, narrowing wide gaps by up to 1 eV, is omitted. Allowing for both, over 39 solids (Riemelmoser et al., 2026, Nat. Commun. 17, 8323) its mean error was 0.1 eV for gaps under 4.5 eV and 0.4 above. HSE06 rivals it only below 2 eV. The DFT code gives the permittivity and the levels, and our own scripts find the band edges among them.", "caveats": ["This hybrid has no fitted number, but its authors chose r²SCAN as its base by agreement with measured band gaps, and this crystal may have been among those compared."]}, "notes": ["The DFT code calculated the crystal as relaxed in r²SCAN, with no atom moved, in the dielectric-dependent hybrid DD-r²SCANH, which here is r²SCAN with 9.2% exact exchange at every range.", "That share is the inverse of the electronic permittivity, which by perturbation theory in r²SCAN is 10.8."], "values": {"band_gap_by_DD-r²SCANH_in_eV": 1.15, "excess_of_the_least_direct_gap_over_the_band_gap_by_DD-r²SCANH_in_eV": 1.9, "electronic_permittivity_by_r²SCAN": 10.82}, "structure": {"cell": {"a": 5.248}, "sites": [["B", "4a", 0, 0, 0], ["Sb", "4c", 0.25, 0.25, 0.25]], "relaxed_in": "r²SCAN", "starting_structure": "a calculated one from the Materials Project"}, "notes_on_the_results": {"notes": ["Band gap in DD-r²SCANH, with spin–orbit coupling: 1.15 eV, indirect, from Γ to a point near k = (0.92, 0.01, 0). The least direct gap is 3.05 eV, at Γ. Without the coupling the band gap is 1.25 eV. Here k is in the reciprocal axes of the conventional cell."]}, "run_times": {"this_calculation": ["r²SCAN DFPT permittivity and Born charges with their ground state (2 atoms, 432 k-points, further k-points of its own for the field's response): 36 s on 4 vCPUs (Intel Xeon).", "r²SCAN-based global hybrid single point (2 atoms, 432 k-points): 11 s on 16 vCPUs (Intel Xeon).", "r²SCAN-based global hybrid single point with band energies (2 atoms, 432 k-points, bands at 1 k-point): 19 s on 16 vCPUs (Intel Xeon).", "r²SCAN+SOC single point with band energies (2 atoms, 7×7×7 k-mesh, with a search for the band edges over many further k-points): 24 s on 4 vCPUs (Intel Xeon).", "r²SCAN-based global hybrid+SOC single point with band energies (2 atoms, 432 k-points, bands at 1 k-point): 76 s on 16 vCPUs (Intel Xeon).", "Together these used 32 vCPU-minutes."]}}